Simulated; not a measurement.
{"material": "amorphous Si₀.₈Ta₀.₂O₁.₂₈N₀.₅₅ on GaN", "family": "amorphous insulators on GaN and silicon carbide", "design": {"channel": "GaN", "host": "Si", "guest": "Ta", "share": 0.2, "nitrogen": 0.3}, "what": "one cell of amorphous Si₀.₈Ta₀.₂O₁.₂₈N₀.₅₅", "formula": "Ta8N22O51Si32", "method": "Quenched from the melt with the learned potential PET-MAD, which also gave the vibrations, and relaxed with its cell in r²SCAN (our DFT code). The gap with vibrations is from one snapshot, so its difference from the gap at rest is noisy. A gap is at Γ. It passes over one filled level for every 20 anions, and up to as many empty ones that are spread over fewer than ten atoms. The optical permittivity is from r²SCAN in VASP.", "check_against_measurements": {"summary": "Barriers for holes were compared with 18 photoemission values from three groups, mostly of simple oxides on GaN. A change of insulator within one group's values was 0.63 eV off, against 1.03 eV for predicting no change, but among the metal oxides alone it was hardly better than predicting no change. Barriers for electrons failed the same check (1.6 eV off, no better than no change), and oxynitrides, the interface's own dipole and the other properties are unchecked.", "properties": {"barrier for holes": {"bar": "missed, with an error in a change of 0.63 eV, where 0.5 was allowed and predicting no change gives 1.03", "least_change_taken_as_resolved": "0.65 eV"}}, "failed": {"barrier for electrons": "an error in a change of 1.63 eV, against a bar of 0.50 and 1.60 for predicting no change"}}, "known_limit": "Against 12 measured cases on GaN and SiC, ten of this method's conduction edges were within about 0.8 eV, as often high as low. MgO's was about 3 eV too low, and that of an oxide of Al and Ti 1.5 eV too high. So a change in the barrier for electrons between insulators was no better than predicting none.", "caveats": ["By our own rule, a cell is partly crystallised if its cations' strongest Bragg peak is over half a perfect crystal's. Glassy ones have 0.15 to 0.4 of it, and some lie between.", "The hybrid's gaps of these glasses can miss those of real films by about 2 eV either way. Silica's is 9.9 eV against a measured 8.9 (Afanas'ev and Stesmans, 2000), and MgO's barriers on GaN are 2.3 eV for holes and 0.1 for electrons, against a measured 1.2 and 2.8 (Supardan and colleagues, 2019)."], "quench_ps": 13.8, "partly_crystallised": false, "density_g_cm3": 3.609, "optical_permittivity_zz": 3.086, "gap_ev": {"r2scan": 3.061, "hse06": 3.99, "dielectric_dependent_pbe0": 5.295, "dielectric_dependent_pbe0_with_vibrations": 4.934}, "cations": {"Si": {"anions_around": 4.0, "median_bond_angstrom": 1.651}, "Ta": {"anions_around": 4.875, "median_bond_angstrom": 1.94}}, "largest_force_left_ev_angstrom": 0.04, "structure_from_learned_potential": {"lattice_angstrom": [[11.666, 0.0, 0.0], [0.0, 11.666, 0.0], [0.0, 0.0, 11.666]], "sites_fractional": [["O", 0.9304, 0.3739, 0.406], ["O", 0.9202, 0.8469, 0.0614], ["O", 0.068, 0.1892, 0.409], ["Si", 0.0158, 0.8574, 0.9629], ["Si", 0.7704, 0.0875, 0.5139], ["O", 0.1817, 0.5622, 0.1617], ["N", 0.9797, 0.3203, 0.635], ["Si", 0.9477, 0.6296, 0.8943], ["Si", 0.4709, 0.512, 0.2476], ["N", 0.5218, 0.6368, 0.5522], ["Si", 0.2836, 0.3931, 0.4041], ["O", 0.3028, 0.9657, 0.949], ["O", 0.1055, 0.6227, 0.4862], ["Si", 0.856, 0.2443, 0.1527], ["Si", 0.6328, 0.3247, 0.4962], ["Si", 0.0338, 0.3073, 0.3414], ["Ta", 0.0329, 0.1662, 0.5976], ["O", 0.3279, 0.9294, 0.2381], ["Si", 0.4369, 0.7585, 0.5752], ["O", 0.5474, 0.4091, 0.5677], ["N", 0.958, 0.7726, 0.8543], ["O", 0.5427, 0.8307, 0.2143], ["Ta", 0.5449, 0.2191, 0.8852], ["Si", 0.254, 0.0932, 0.9358], ["O", 0.3185, 0.2754, 0.4691], ["N", 0.9647, 0.2174, 0.905], ["O", 0.1327, 0.0479, 0.25], ["Si", 0.6917, 0.4031, 0.2633], ["O", 0.8464, 0.3509, 0.0479], ["N", 0.5552, 0.0728, 0.9671], ["O", 0.4636, 0.7972, 0.7088], ["N", 0.9197, 0.0807, 0.5034], ["O", 0.8357, 0.4663, 0.6009], ["O", 0.4787, 0.3738, 0.9104], ["O", 0.7579, 0.964, 0.4351], ["Ta", 0.7099, 0.054, 0.9838], ["Si", 0.7945, 0.8336, 0.4777], ["N", 0.7621, 0.2485, 0.5219], ["O", 0.0504, 0.6223, 0.9907], ["O", 0.5622, 0.4104, 0.2199], ["N", 0.8259, 0.5857, 0.9763], ["O", 0.6812, 0.4174, 0.4007], ["Si", 0.0318, 0.108, 0.8542], ["O", 0.2906, 0.0645, 0.4022], ["O", 0.3268, 0.166, 0.2035], ["O", 0.6268, 0.5262, 0.8671], ["N", 0.7127, 0.2192, 0.9138], ["O", 0.6957, 0.9128, 0.0712], ["Ta", 0.0753, 0.7448, 0.3821], ["Si", 0.4519, 0.5093, 0.5833], ["O", 0.1787, 0.1395, 0.0467], ["O", 0.7001, 0.7408, 0.4331], ["Ta", 0.8153, 0.8397, 0.7796], ["N", 0.532, 0.1988, 0.7311], ["O", 0.0992, 0.905, 0.4277], ["N", 0.3, 0.7071, 0.6005], ["O", 0.4127, 0.0826, 0.5796], ["Si", 0.8458, 0.4923, 0.0871], ["Si", 0.3079, 0.1433, 0.5125], ["O", 0.2563, 0.3602, 0.0857], ["Si", 0.9013, 0.8133, 0.1923], ["N", 0.4156, 0.5204, 0.7228], ["O", 0.805, 0.8386, 0.6163], ["Si", 0.6529, 0.7996, 0.1348], ["N", 0.4271, 0.6182, 0.9046], ["O", 0.7731, 0.9779, 0.8496], ["N", 0.7168, 0.7345, 0.8311], ["N", 0.3201, 0.5007, 0.4996], ["O", 0.9175, 0.7794, 0.4333], ["O", 0.5523, 0.2128, 0.4822], ["O", 0.8236, 0.1229, 0.103], ["Si", 0.8712, 0.3489, 0.5295], ["Si", 0.9125, 0.4361, 0.7166], ["Si", 0.2825, 0.2253, 0.0851], ["Si", 0.2895, 0.4764, 0.1557], ["N", 0.015, 0.7166, 0.2242], ["O", 0.1489, 0.3838, 0.3547], ["Si", 0.0569, 0.6069, 0.1298], ["Ta", 0.3579, 0.6854, 0.767], ["O", 0.9685, 0.5018, 0.1503], ["Si", 0.8413, 0.2805, 0.9046], ["O", 0.1726, 0.1184, 0.8288], ["Si", 0.688, 0.6347, 0.9302], ["O", 0.2516, 0.7676, 0.8566], ["N", 0.4732, 0.8215, 0.447], ["O", 0.7558, 0.5028, 0.1912], ["Si", 0.5402, 0.1365, 0.6044], ["Ta", 0.4036, 0.7958, 0.3008], ["O", 0.1919, 0.1373, 0.5909], ["Si", 0.2505, 0.6309, 0.486], ["O", 0.6604, 0.0596, 0.5973], ["N", 0.2528, 0.7199, 0.3616], ["O", 0.8316, 0.3863, 0.8151], ["O", 0.9905, 0.0765, 0.7213], ["O", 0.3559, 0.1901, 0.9652], ["O", 0.3641, 0.773, 0.0589], ["O", 0.138, 0.8321, 0.0281], ["Si", 0.2672, 0.835, 0.9777], ["O", 0.9717, 0.5468, 0.7804], ["O", 0.9794, 0.2615, 0.2192], ["O", 0.7726, 0.7626, 0.2061], ["Si", 0.2721, 0.053, 0.2673], ["Si", 0.5721, 0.6923, 0.4292], ["Si", 0.4545, 0.663, 0.037], ["N", 0.4086, 0.555, 0.122], ["N", 0.5077, 0.6331, 0.3155], ["O", 0.7545, 0.2826, 0.2397], ["Ta", 0.0167, 0.0224, 0.3613], ["O", 0.9239, 0.9344, 0.2646], ["N", 0.3493, 0.4349, 0.2829], ["N", 0.603, 0.6899, 0.0446], ["O", 0.0206, 0.9865, 0.9202], ["Si", 0.4899, 0.4964, 0.8488]]}, "structure_after_r2scan": {"lattice_angstrom": [[11.565, 0.125, -0.243], [0.125, 11.443, -0.189], [-0.243, -0.189, 12.075]], "sites_fractional": [["O", 0.9351, 0.3806, 0.4179], ["O", 0.9187, 0.8665, 0.0611], ["O", 0.0719, 0.1936, 0.4165], ["Si", 0.0082, 0.8596, 0.9616], ["Si", 0.7795, 0.0871, 0.5166], ["O", 0.1798, 0.5724, 0.1725], ["N", 0.9791, 0.3184, 0.6423], ["Si", 0.9394, 0.6203, 0.9061], ["Si", 0.4703, 0.5117, 0.2441], ["N", 0.5337, 0.6394, 0.5517], ["Si", 0.2899, 0.3967, 0.399], ["O", 0.3033, 0.9636, 0.9582], ["O", 0.1142, 0.6283, 0.4789], ["Si", 0.8581, 0.2375, 0.1492], ["Si", 0.6368, 0.3211, 0.4845], ["Si", 0.0349, 0.3111, 0.3489], ["Ta", 0.0447, 0.1665, 0.6013], ["O", 0.3282, 0.9307, 0.2413], ["Si", 0.4487, 0.7639, 0.577], ["O", 0.5542, 0.4088, 0.555], ["N", 0.9461, 0.7626, 0.8642], ["O", 0.5396, 0.8281, 0.2175], ["Ta", 0.5479, 0.2235, 0.8633], ["Si", 0.2552, 0.0945, 0.952], ["O", 0.3277, 0.278, 0.4625], ["N", 0.9633, 0.2168, 0.8991], ["O", 0.1283, 0.049, 0.2563], ["Si", 0.6896, 0.3964, 0.2568], ["O", 0.8506, 0.3473, 0.0509], ["N", 0.5506, 0.0654, 0.914], ["O", 0.4738, 0.8021, 0.7102], ["N", 0.929, 0.0833, 0.5062], ["O", 0.8299, 0.4643, 0.6089], ["O", 0.4541, 0.3678, 0.8891], ["O", 0.7642, 0.9585, 0.4437], ["Ta", 0.6998, 0.0476, 0.9714], ["Si", 0.7999, 0.826, 0.484], ["N", 0.7677, 0.2479, 0.5152], ["O", 0.0455, 0.6141, 0.0], ["O", 0.5589, 0.4049, 0.2108], ["N", 0.8197, 0.581, 0.9842], ["O", 0.6786, 0.4099, 0.3898], ["Si", 0.0368, 0.1071, 0.8509], ["O", 0.2909, 0.0614, 0.4087], ["O", 0.3163, 0.1719, 0.2212], ["O", 0.6184, 0.5123, 0.8789], ["N", 0.7078, 0.2202, 0.9238], ["O", 0.6697, 0.9245, 0.072], ["Ta", 0.0757, 0.7489, 0.3788], ["Si", 0.4612, 0.5133, 0.5777], ["O", 0.1725, 0.1346, 0.0562], ["O", 0.7085, 0.732, 0.4302], ["Ta", 0.8053, 0.8227, 0.7794], ["N", 0.5548, 0.2236, 0.713], ["O", 0.1012, 0.9102, 0.4261], ["N", 0.3101, 0.717, 0.5967], ["O", 0.425, 0.0871, 0.5789], ["Si", 0.8429, 0.4908, 0.0937], ["Si", 0.3164, 0.1488, 0.5125], ["O", 0.2375, 0.3605, 0.0968], ["Si", 0.8982, 0.8266, 0.1848], ["N", 0.4262, 0.5294, 0.7127], ["O", 0.8066, 0.8231, 0.6188], ["Si", 0.642, 0.8048, 0.1315], ["N", 0.4165, 0.6149, 0.8994], ["O", 0.7739, 0.9667, 0.8506], ["N", 0.7079, 0.7196, 0.8314], ["N", 0.3293, 0.5061, 0.4939], ["O", 0.9241, 0.7783, 0.4375], ["O", 0.5591, 0.2049, 0.4727], ["O", 0.8307, 0.1161, 0.0902], ["Si", 0.8748, 0.3505, 0.5329], ["Si", 0.9026, 0.4266, 0.7249], ["Si", 0.2732, 0.2243, 0.1024], ["Si", 0.2839, 0.479, 0.1595], ["N", 0.0122, 0.729, 0.2211], ["O", 0.1511, 0.3874, 0.354], ["Si", 0.0521, 0.6112, 0.1351], ["Ta", 0.3639, 0.6949, 0.7603], ["O", 0.9663, 0.5059, 0.159], ["Si", 0.8376, 0.2787, 0.9071], ["O", 0.1791, 0.1227, 0.8424], ["Si", 0.6797, 0.6285, 0.934], ["O", 0.2516, 0.7745, 0.8469], ["N", 0.4809, 0.8232, 0.4513], ["O", 0.7532, 0.4978, 0.1925], ["Si", 0.5536, 0.1425, 0.5973], ["Ta", 0.4063, 0.7972, 0.3084], ["O", 0.2078, 0.1528, 0.5949], ["Si", 0.2586, 0.6392, 0.4826], ["O", 0.6742, 0.0617, 0.5992], ["N", 0.2584, 0.7264, 0.3648], ["O", 0.8166, 0.376, 0.812], ["O", 0.0073, 0.0766, 0.7174], ["O", 0.3561, 0.1877, 0.9963], ["O", 0.3565, 0.7688, 0.0538], ["O", 0.134, 0.8274, 0.0203], ["Si", 0.2618, 0.8323, 0.9721], ["O", 0.9634, 0.5345, 0.7959], ["O", 0.9762, 0.26, 0.2299], ["O", 0.771, 0.7717, 0.1916], ["Si", 0.2686, 0.054, 0.2768], ["Si", 0.5777, 0.6897, 0.4311], ["Si", 0.4457, 0.6563, 0.0325], ["N", 0.4034, 0.5526, 0.1205], ["N", 0.5089, 0.6314, 0.3185], ["O", 0.7524, 0.2732, 0.2291], ["Ta", 0.0145, 0.0291, 0.3622], ["O", 0.9137, 0.9441, 0.2674], ["N", 0.3501, 0.4379, 0.2815], ["N", 0.5948, 0.69, 0.0415], ["O", 0.0216, 0.9819, 0.9064], ["Si", 0.4813, 0.4931, 0.8417]]}, "run_times": ["r²SCAN and HSE06 on the channel's crystal in our DFT code (4 atoms): 11 s on 16 vCPUs (Intel Xeon).", "melt, quench and vibrations of the glass with PET-MAD, 6 runs (113 atoms): 2,374 to 2,473 s each on 4 vCPUs (AMD EPYC).", "r²SCAN relaxation of the glass in our DFT code, 6 runs (113 atoms): 120 to 765 s each on 16 vCPUs (AMD EPYC, Intel Xeon).", "levels of the glass in our DFT code, once with HSE06 and twice with dielectric-dependent PBE0, 6 runs (113 atoms): 198 to 462 s each on 16 vCPUs (AMD EPYC, Intel Xeon).", "melt and quench of the insulator on the channel with PET-MAD, 10 runs (303 atoms): 1,534 to 1,923 s each on 16 vCPUs (AMD EPYC, Intel Xeon).", "r²SCAN relaxation of the stack in our DFT code, 10 runs (393 atoms): 356 to 1,031 s each on 16 vCPUs (AMD EPYC, Intel Xeon)."]}